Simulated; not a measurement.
{"formula": "AgCd2GaS4", "space_group": "Pmn2_1", "property": "the gap, split-off energies, and Rashba and valley splittings of an insulator", "method": {"name": "a study of the band edges with spin–orbit coupling, starting from the crystal as relaxed in r²SCAN", "program": "dft", "settings": {"functional": "r2SCAN"}, "run_in": "r²SCAN with spin–orbit coupling", "as_run": ["The DFT code calculated the crystal again in r²SCAN with spin–orbit coupling, self-consistently and with no atom moved."], "in_general": "The DFT code finds the band edges self-consistently with spin–orbit coupling, on the ground state's structure. A Rashba or other linear coefficient is half the slope at which the spins' branches part, from where time reversal joins them. In r²SCAN, split-off energies lie typically 5% under the measurements in Carrier and Wei (arXiv:cond-mat/0403409). One giant Rashba splitting matches Sakano's photoemission (arXiv:1205.3005). The gaps are too narrow. The DFT code gives the levels and spins. Our own scripts take their differences and slopes, and take the crystal field out of a split-off energy by Hopfield's model."}, "notes": ["The DFT code calculated the crystal again in r²SCAN with spin–orbit coupling, self-consistently and with no atom moved."], "values": {"band_gap_with_spin–orbit_coupling_in_r²SCAN_in_eV": 1.58, "split-off_energy_of_the_valence_edge_in_r²SCAN_in_eV": null, "spin_splitting_at_the_valence_edge_in_r²SCAN_in_meV": 0, "linear_coefficient_of_the_valence_edge's_spin_splitting_in_r²SCAN_in_eV_Å": 0.04, "share_of_Rashba's_pattern_in_the_valence_edge's_spins_in_r²SCAN_in_%": 0, "share_of_the_valence_edge's_spins_on_one_axis_in_r²SCAN_in_%": null, "overall_share_of_the_valence_edge's_spins_on_one_axis_in_r²SCAN_in_%": null, "split-off_energy_of_the_conduction_edge_in_r²SCAN_in_eV": null, "spin_splitting_at_the_conduction_edge_in_r²SCAN_in_meV": 0, "linear_coefficient_of_the_conduction_edge's_spin_splitting_in_r²SCAN_in_eV_Å": 0.02, "share_of_Rashba's_pattern_in_the_conduction_edge's_spins_in_r²SCAN_in_%": 0, "share_of_the_conduction_edge's_spins_on_one_axis_in_r²SCAN_in_%": null, "overall_share_of_the_conduction_edge's_spins_on_one_axis_in_r²SCAN_in_%": null, "valley_splitting_of_the_valence_edge_in_r²SCAN_in_meV": 0}, "structure": {"cell": {"a": 8.178, "b": 6.926, "c": 6.631}, "sites": [["Ag", "2a", 0, 0.1596, 0], ["Cd", "4b", 0.2472, 0.3239, 0.496], ["Ga", "2a", 0, 0.8228, 0.4998], ["S", "2a", 0, 0.1338, 0.6146], ["S", "2a", 0, 0.8201, 0.1557], ["S", "4b", 0.2324, 0.6749, 0.6125]], "relaxed_in": "r²SCAN", "starting_structure": "a measured one from the Crystallography Open Database"}, "notes_on_the_results": {"notes": ["Band gap with the coupling: 1.58 eV, direct, at Γ, against 1.59 eV without it.", "Without the coupling, neither edge is a threefold level that lies clear of the other bands, so no split-off energy is given.", "Spins at the valence edge: the band's two branches lie within 1 meV of each other. Near Γ they have no splitting that is linear in k, or one with a coefficient under 0.05 eV Å. The fit gives about 0.044, which is too small for this tool to resolve.", "Spins at the conduction edge: the band's two branches lie within 1 meV of each other. Near Γ they have no splitting that is linear in k, or one with a coefficient under 0.05 eV Å. The fit gives about 0.018, which is too small for this tool to resolve."]}, "run_times": {"this_calculation": ["r²SCAN+SOC single point with band energies (16 atoms, 36 k-points, with a search for the band edges over many further k-points): 2.4 min on 16 vCPUs (Intel Xeon)."]}}